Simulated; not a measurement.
{"formula": "Ho2O2S", "space_group": "P-3m1", "property": "Bader charges", "method": {"name": "r²SCAN, with Bader's analysis of the density", "program": "our DFT code", "known_error": "In our tests on ten compounds of lanthanides with 4f in the core, our DFT code's charge on the lanthanide was 0.03 to 0.08 e higher than VASP's, and no other element's differed by more."}, "notes": ["A Bader charge is not an oxidation state: in a salt it's usually smaller, and in an alloy it also counts how the atoms share the space.", "Our own script averages the atoms' charges, and gives any maximum of the density on a bond between two like atoms of a non-metal or metalloid to those atoms.", "The remaining notes are on the crystal's structure and ground state.", "Ho is calculated as trivalent, with its 4f electrons held in the core, so their moment and levels are left out. Its PAW file is pslibrary's, regenerated with an added f projector that was set by agreement with VASP.", "The gap in r²SCAN is usually too narrow, but the 4f levels that are left out, above all Pr's and Tb's, can really lie inside a wide gap, and make the real one narrower still."], "caution": "The crystal's structure or ground state is in some doubt; see the notes after the results.", "values": {"mean_charges_e": {"Ho": 2.11, "O": -1.41, "S": -1.4}, "mean_basin_volumes_Å3": {"Ho": 13.6, "O": 13.6, "S": 25.8}}, "structure": {"cell": {"a": 3.761, "c": 6.551}, "sites": [["Ho", "2d", "1/3", "2/3", 0.2834], ["O", "2d", "1/3", "2/3", 0.6289], ["S", "1a", 0, 0, 0]], "relaxed_in": "r²SCAN", "starting_structure": "a calculated one from the Materials Project"}, "ground_state": {"method": "r²SCAN", "program": "our DFT code", "energy_above_hull_meV_per_atom": 0, "magnetic_order_without_4f_moments": "none"}, "notes_on_the_results": {"notes": ["The remaining notes are on the crystal's structure and ground state.", "Learned potentials relaxed some other structures of this formula and put them higher, and DFT didn't calculate them, so one may still be lower."]}, "run_times": {"this_property": ["Our DFT code, r²SCAN single point with Bader charges (5 atoms, 576 k-points): 7 s on 4 vCPUs (AMD EPYC)."]}}